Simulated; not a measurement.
{"formula": "CuCrTeO6", "space_group": "P4_2nm", "property": "magnetic ground state among collinear orders", "method": {"name": "r²SCAN+U (U = 3 eV on Cu and 1 eV on Cr)", "program": "dft", "known_error": "On oxides and halides with a U in our tests, it told rightly whether a magnet has a net moment or is an antiferromagnet in 158 of 184, missed measured ordered moments by 0.3 μB on average, and gave an order to 10 of 11 that really have none. Its competing phases and elements may have used one too. Put on one zero, their energies agreed within 0.13 meV per atom in nine of ten, but about one magnetic run in fifty ended in another state."}, "notes": ["The moments are spins alone, and a site's is that within a sphere whose radius is about 0.4 of its atom's shortest bond.", "A label such as O1 counts that element's sites, in the structure's order.", "The values with spin–orbit coupling rest on a further run, with no atom moved and the spins started along c. All the others leave it out.", "The polarisation is averaged over about 0.1 eV."], "caution": "Some of these results are doubtful; see the notes after them.", "structure": {"cell": {"a": 4.531, "c": 9.045}, "sites": [["Cu", "2a", 0, 0, 0], ["Cr", "2a", 0, 0, 0.3316], ["Te", "2a", 0, 0, 0.6655], ["O", "4c", 0.1922, 0.1922, 0.501], ["O", "4c", 0.1964, 0.1964, 0.8264], ["O", "4c", 0.1995, 0.1995, 0.1681]], "relaxed_in": "r²SCAN+U (U = 3 eV on Cu and 1 eV on Cr)", "starting_structure": "a calculated one from the Alexandria database"}, "values": {"magnetic_order": "ferrimagnetic", "kind_of_order_is_decided_in_this_method": true, "net_moment_μB_per_formula_unit": 1.0, "magnetisation_T": 0.13, "site_moments_μB": {"Cu": -0.98, "Cr": 2.25, "O1": -0.11, "O2": -0.15, "O3": -0.11}, "spin_polarisation_at_fermi_level_percent": 100, "whole_band_gap_of_the_insulating_spin_eV": 3.07, "with_spin_orbit": {"sizes_of_spin_moments_μB": {"Cu": 0.98, "Cr": 2.25}, "net_spin_moment_μB_per_formula_unit": 1.0}, "without_it_on_the_same_k_points": {"sizes_of_spin_moments_μB": {"Cu": 0.98, "Cr": 2.25}, "net_spin_moment_μB_per_formula_unit": 1.0}, "list_of_orders": [{"order": "the ground state's order (spins opposed in all of the Cr–Cu pairs at 2.96 Å, all at 3.57 Å and none of the Cu–Cu pairs at 4.57 Å)", "energy_meV_per_magnetic_atom": -73}, {"order": "spins opposed in all of the Cr–Cu pairs at 2.96 Å, half at 3.57 Å and all of the Cu–Cu pairs at 4.57 Å", "energy_meV_per_magnetic_atom": -45}, {"order": "spins opposed in all of the Cr–Cu pairs at 2.96 Å, half at 3.57 Å and half of the Cu–Cu pairs at 4.57 Å", "energy_meV_per_magnetic_atom": -43}, {"order": "parallel spins", "energy_meV_per_magnetic_atom": 0}]}, "ground_state": {"method": "r²SCAN+U", "program": "dft", "energy_above_hull_meV_per_atom": 48}, "notes_on_the_results": {"notes": ["By their coarse meshes of k-points, the list's energies can be several meV off.", "Spins are opposed in all of the Cr–Cu pairs at 3.00 Å and in all at 3.55 Å.", "This is the lowest state found from 15 collinear starts. The list's distances and energies, per Cu or Cr atom, are from rougher runs with fewer k-points, on the structure relaxed from parallel spins. With the two compared states relaxed and with the full k-points, this state lies 72 meV per Cu or Cr atom below parallel spins. The list leaves out further states, from −36 up.", "The electrons with a U may settle in several states, and this is the lowest that a search found in this cell.", "It is a half-metal, with its gap in the minority spin.", "The crystal comes out as a metal with its U, which suits insulators: a U favours moments, and an order of charges or orbitals that would open a gap can be missed."]}}